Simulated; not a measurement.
{"formula": "Sr2CuGe2O7", "space_group": "P-42_1m", "property": "phonon spectrum", "method": {"name": "harmonic phonons by finite displacements in r²SCAN", "program": "Our DFT code for the forces and phonopy 4.13 for the interpolation, with our own scripts for the force constants and sums", "known_error": "In our tests of r²SCAN, 11 of 136 crystals with a measured structure had an imaginary mode, and in 7 crystals whose lowest mode was at 20i to 73i cm⁻¹, VASP's lay within 9 cm⁻¹ of it."}, "notes": ["The force constants are from frozen waves at 6 distinct wavevectors, on a superlattice that is at least 10 Å across.", "The LO–TO splitting is from Born charges and ε∞ found by perturbation theory in our DFT code with PBEsol+U, on the crystal as relaxed in PBEsol+U, with a U of 7 eV on Cu, so the longitudinal modes and the highest frequency are less sure than the rest.", "The optical frequencies at Γ are without the shift of the longitudinal modes.", "The zone's boundary is listed only where a wave doubles the cell.", "The dispersion's lines are in the reciprocal axes of the conventional cell, and run from Γ up to the wave that doubles the primitive cell. A point with * is interpolated, which is least sure for the lowest branches, and can make a real mode imaginary. At ζ = 0 the longitudinal modes have their shift for that direction. A mode with * that lies below the lowest calculated one may be the interpolation's own error.", "A negative frequency is an imaginary one.", "The remaining notes are on the crystal's structure and ground state.", "r²SCAN can choose the wrong magnetic order, or give one to a crystal that really has none."], "caution": "Some of these results are doubtful; see the notes after them.", "values": {"has_imaginary_modes": true, "most_imaginary_frequency_cm-1": -57, "most_imaginary_at": "A", "highest_frequency_cm-1": 844, "optical_frequencies_at_gamma_cm-1": [8, 8, 26, 29, 71, 76, 86, 86, 110, 110, 112, 113, 113, 122, 126, 128, 138, 138, 142, 157, 165, 165, 174, 188, 188, 191, 204, 211, 211, 220, 221, 229, 243, 243, 273, 273, 276, 302, 302, 302, 313, 346, 360, 360, 364, 389, 397, 397, 424, 456, 457, 469, 469, 499, 506, 706, 706, 710, 710, 753, 771, 771, 771, 775, 805, 812, 817, 837, 837], "highest_longitudinal_frequency_at_gamma_cm-1": 844, "frequencies_at_zone_boundary_cm-1": {"A": [-57, -57, 38, 38, 39, 39, 88, 88, 88, 88, 94, 94, 111, 111, 113, 113, 121, 121, 129, 129, 148, 148, 150, 150, 160, 160, 169, 169, 184, 184, 205, 205, 206, 206, 246, 246, 268, 268, 279, 279, 303, 303, 318, 318, 369, 369, 374, 374, 377, 377, 401, 401, 457, 457, 472, 472, 525, 525, 705, 705, 739, 739, 768, 768, 780, 780, 800, 800, 806, 806, 834, 834], "R": [-51, -51, 29, 29, 62, 62, 82, 82, 87, 87, 93, 93, 100, 100, 110, 110, 114, 114, 130, 130, 145, 145, 155, 155, 166, 166, 175, 175, 185, 185, 202, 202, 218, 218, 248, 248, 257, 257, 276, 276, 307, 307, 322, 322, 351, 351, 372, 372, 386, 386, 413, 413, 454, 454, 473, 473, 523, 523, 708, 708, 729, 729, 757, 757, 790, 790, 802, 802, 809, 809, 832, 832], "X": [-49, -49, 36, 36, 59, 59, 67, 67, 84, 84, 95, 95, 108, 108, 113, 113, 123, 123, 136, 136, 150, 150, 157, 157, 169, 169, 175, 175, 196, 196, 214, 214, 217, 217, 244, 244, 258, 258, 265, 265, 315, 315, 324, 324, 349, 349, 382, 382, 393, 393, 424, 424, 461, 461, 464, 464, 504, 504, 709, 709, 731, 731, 767, 767, 774, 774, 797, 797, 814, 814, 842, 842], "M": [-40, -40, 47, 47, 58, 58, 73, 73, 73, 73, 90, 90, 100, 100, 112, 112, 135, 135, 141, 141, 150, 150, 157, 157, 164, 164, 175, 175, 181, 181, 209, 209, 226, 226, 244, 244, 262, 262, 281, 281, 298, 298, 320, 320, 369, 369, 375, 375, 389, 389, 412, 412, 463, 463, 468, 468, 504, 504, 705, 705, 740, 740, 772, 772, 772, 772, 788, 788, 815, 815, 842, 842], "Z": [-31, 18, 18, 33, 70, 70, 72, 72, 73, 75, 85, 91, 98, 98, 107, 107, 108, 109, 125, 125, 141, 152, 160, 160, 162, 174, 174, 185, 189, 200, 203, 214, 214, 227, 240, 240, 258, 262, 284, 284, 298, 300, 306, 306, 357, 364, 364, 371, 379, 387, 387, 428, 446, 471, 471, 473, 523, 526, 705, 705, 710, 710, 759, 780, 780, 794, 795, 799, 813, 824, 831, 831]}, "dispersion_cm-1": {"(ζ, 0, 0)": {"ζ = 0": [0, 0, 0, 8, 10, 26, 29, 71, 76, 86, 94, 110, 110, 112, 113, 120, 122, 126, 128, 138, 138, 142, 157, 165, 166, 174, 188, 191, 192, 204, 211, 215, 220, 221, 229, 243, 244, 273, 273, 276, 302, 302, 313, 338, 346, 360, 364, 389, 394, 397, 422, 424, 456, 457, 469, 469, 499, 506, 706, 709, 710, 753, 765, 771, 771, 775, 785, 805, 812, 817, 837, 844], "ζ = 1/4*": [-50, -28, 26, 29, 30, 54, 68, 71, 74, 86, 90, 95, 108, 112, 115, 115, 121, 126, 136, 139, 143, 148, 158, 160, 166, 172, 181, 185, 189, 206, 210, 211, 220, 222, 236, 243, 250, 264, 268, 273, 309, 310, 316, 333, 347, 356, 369, 390, 394, 394, 423, 423, 457, 460, 467, 468, 501, 506, 708, 709, 715, 746, 766, 769, 772, 775, 790, 803, 813, 816, 839, 843], "ζ = 3/8*": [-53, -41, 34, 34, 44, 66, 66, 72, 83, 86, 87, 94, 104, 110, 113, 115, 122, 125, 134, 142, 146, 153, 154, 159, 167, 171, 173, 180, 191, 201, 213, 213, 219, 219, 242, 244, 255, 262, 263, 270, 313, 315, 319, 329, 348, 352, 375, 388, 392, 394, 423, 424, 459, 462, 464, 466, 502, 505, 708, 709, 722, 739, 767, 768, 773, 774, 793, 800, 814, 815, 840, 843], "ζ = 1/2": [-49, -49, 36, 36, 59, 59, 67, 67, 84, 84, 95, 95, 108, 108, 113, 113, 123, 123, 136, 136, 150, 150, 157, 157, 169, 169, 175, 175, 196, 196, 214, 214, 217, 217, 244, 244, 258, 258, 265, 265, 315, 315, 324, 324, 349, 349, 382, 382, 393, 393, 424, 424, 461, 461, 464, 464, 504, 504, 709, 709, 731, 731, 767, 767, 774, 774, 797, 797, 814, 814, 842, 842]}, "(ζ, ζ, 0)": {"ζ = 0": [0, 0, 0, 8, 10, 26, 29, 71, 76, 86, 94, 110, 110, 112, 113, 120, 122, 126, 128, 138, 138, 142, 157, 165, 166, 174, 188, 191, 192, 204, 211, 215, 220, 221, 229, 243, 244, 273, 273, 276, 302, 302, 313, 338, 346, 360, 364, 389, 394, 397, 422, 424, 456, 457, 469, 469, 499, 506, 706, 709, 710, 753, 765, 771, 771, 775, 785, 805, 812, 817, 837, 844], "ζ = 1/4*": [-58, -18, 24, 43, 45, 58, 64, 73, 79, 86, 91, 99, 100, 109, 111, 112, 117, 130, 136, 140, 148, 150, 158, 162, 165, 168, 169, 183, 185, 206, 206, 217, 219, 223, 239, 249, 250, 260, 268, 280, 299, 315, 318, 327, 352, 363, 372, 388, 392, 392, 414, 421, 460, 464, 465, 468, 502, 505, 706, 709, 722, 746, 766, 771, 773, 774, 787, 800, 813, 816, 839, 844], "ζ = 1/2": [-40, -40, 47, 47, 58, 58, 73, 73, 73, 73, 90, 90, 100, 100, 112, 112, 135, 135, 141, 141, 150, 150, 157, 157, 164, 164, 175, 175, 181, 181, 209, 209, 226, 226, 244, 244, 262, 262, 281, 281, 298, 298, 320, 320, 369, 369, 375, 375, 389, 389, 412, 412, 463, 463, 468, 468, 504, 504, 705, 705, 740, 740, 772, 772, 772, 772, 788, 788, 815, 815, 842, 842]}, "(0, 0, ζ)": {"ζ = 0": [0, 0, 0, 8, 8, 26, 29, 71, 77, 86, 86, 110, 110, 112, 113, 113, 122, 126, 128, 138, 138, 142, 165, 165, 171, 188, 188, 191, 204, 211, 211, 215, 220, 224, 229, 243, 243, 273, 273, 277, 302, 302, 302, 313, 346, 360, 360, 364, 397, 397, 398, 424, 457, 468, 469, 469, 506, 532, 706, 706, 710, 710, 753, 771, 771, 775, 790, 812, 817, 832, 837, 837], "ζ = 1/4*": [-37, -8, -8, 49, 49, 58, 66, 69, 82, 82, 90, 101, 101, 105, 108, 113, 113, 116, 125, 132, 132, 136, 160, 160, 173, 183, 183, 190, 196, 200, 212, 212, 215, 224, 241, 241, 248, 270, 279, 279, 302, 304, 305, 305, 352, 362, 362, 366, 389, 392, 392, 426, 451, 470, 470, 471, 514, 530, 706, 706, 710, 710, 756, 775, 775, 784, 793, 805, 815, 828, 834, 834], "ζ = 7/24*": [-38, 6, 6, 54, 54, 56, 67, 72, 80, 80, 95, 100, 100, 100, 110, 112, 112, 113, 122, 131, 131, 137, 159, 159, 174, 181, 181, 189, 194, 198, 213, 213, 214, 225, 240, 240, 250, 269, 280, 280, 301, 302, 305, 305, 354, 362, 362, 367, 386, 391, 391, 426, 449, 470, 470, 472, 516, 530, 706, 706, 710, 710, 756, 776, 776, 786, 794, 804, 814, 827, 833, 833], "ζ = 1/2": [-31, 18, 18, 33, 70, 70, 72, 72, 73, 75, 85, 91, 98, 98, 107, 107, 108, 109, 125, 125, 141, 152, 160, 160, 162, 174, 174, 185, 189, 200, 203, 214, 214, 227, 240, 240, 258, 262, 284, 284, 298, 300, 306, 306, 357, 364, 364, 371, 379, 387, 387, 428, 446, 471, 471, 473, 523, 526, 705, 705, 710, 710, 759, 780, 780, 794, 795, 799, 813, 824, 831, 831]}}, "density_of_states": {"bin_width_cm-1": 50, "percent_of_modes": [3, 11, 13, 11, 9, 6, 6, 8, 3, 5, 3, 0, 0, 0, 6, 7, 7], "percent_imaginary": 2.8}, "mean_frequency_cm-1": null, "zero_point_energy_meV_per_atom": null, "vibrational_entropy_J_per_K_mol_atoms": null, "isochoric_heat_capacity_J_per_K_mol_atoms": null}, "structure": {"cell": {"a": 8.295, "c": 5.209}, "sites": [["Sr", "4e", 0.1652, 0.6652, 0.4906], ["Cu", "2a", 0, 0, 0], ["Ge", "4e", 0.3595, 0.8595, 0.033], ["O", "2c", 0, 0.5, 0.8281], ["O", "4e", 0.3656, 0.8656, 0.7025], ["O", "8f", 0.0852, 0.1809, 0.8131]], "relaxed_in": "r²SCAN", "starting_structure": "a calculated one from the Materials Project"}, "ground_state": {"method": "r²SCAN", "program": "our DFT code", "energy_above_hull_meV_per_atom": 49, "magnetic_order": "antiferromagnetic"}, "notes_on_the_results": {"notes": ["There are imaginary modes at 5 of the 6 wavevectors that were calculated. The lowest calculated mode is 57i cm⁻¹ at A. It has 77% of its kinetic energy on O and 14% on Sr, and moves the atoms mostly perpendicular to c. O moves furthest. So the crystal would distort at 0 K, unless zero-point motion prevents it. Heat can make such a structure stable, which harmonic phonons can't show.", "The sums over the modes don't count as values, since they need every mode to be real. With every imaginary mode, which is 2.8% of all, taken as a real one of the same size, the sums over the zone give a mean frequency of 331 cm⁻¹, a zero-point energy of 61.6 meV per atom, and at 298 K an entropy of 25.0 and a heat capacity of 19.5 J/(K·mol of atoms). The lowest gap in the spectrum runs from 284 to 298 cm⁻¹.", "The forces are those of its calculated antiferromagnetic order at 0 K.", "The remaining notes are on the crystal's structure and ground state.", "Without a U, the gap in r²SCAN of a compound with moments on an open d shell can be several times too narrow."]}, "run_times": {"this_property": ["Our DFT code, r²SCAN single point, 93 runs (spin-polarised): from 31 s (24 atoms, 64 k-points) to 3.5 min (48 atoms, 32 k-points) on 16 vCPUs, summing to 1.9 h.", "Our DFT code, PBEsol+U single point, 4 runs (24 atoms, spin-polarised): from 9 s (16 k-points, light settings) to 22 s (24 k-points) on 4 vCPUs (AMD EPYC), summing to 63 s.", "Our DFT code, PBEsol+U single point (24 atoms, 175 k-points, spin-polarised): 27 s on 16 vCPUs (AMD EPYC).", "Our DFT code, PBEsol+U search for the lowest filling of the orbitals, 2 runs (24 atoms, 8 k-points, spin-polarised, light settings): 13 to 52 s each on 4 vCPUs (AMD EPYC).", "Our DFT code, PBEsol+U relaxation (24 atoms, 24 k-points, spin-polarised, 6 steps): 23 s on 16 vCPUs (AMD EPYC).", "Our DFT code, PBEsol+U single point with band energies, 2 runs (24 atoms, 175 k-points, spin-polarised): 33 s (bands at 11 k-points) and 44 s (bands at 43 k-points) on 16 vCPUs (AMD EPYC).", "Our DFT code, PBEsol+U DFPT permittivity and Born charges with their ground state (24 atoms, 54 k-points, 96-point k-mesh for the field's response in a reduced basis, spin-polarised): 6.6 min on 16 vCPUs (AMD EPYC).", "phonopy, phonon spectrum and thermal properties from given force constants (24 atoms): 7 s on 4 vCPUs (Intel Xeon).", "phonopy, phonon density of states from given force constants (24 atoms): 2 s on 4 vCPUs (Intel Xeon).", "phonopy, phonon dispersion from given force constants (24 atoms): 2 s on 4 vCPUs (Intel Xeon).", "Together these used 34 vCPU-hours."]}}